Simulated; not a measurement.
{"material": "amorphous Zn₆₃Al₂₂W₁₀Mg₅ oxide", "family": "amorphous oxide semiconductors", "design": {"base": "Zn", "second": "W", "second_percent": 10, "third": "Al", "third_percent": 22, "fourth": "Mg", "fourth_percent": 5}, "nominal_atomic_percent": {"Al": 9.52, "Mg": 2.16, "O": 56.71, "W": 4.33, "Zn": 27.27}, "method": "One cell of this glass, which learned potentials quenched from the melt and DFT then relaxed. One cell's values scatter about the glass's. Springs kept the hot anions from pairing. So fast a quench leaves more disorder than a real glass has, and the composition may really crystallise or unmix. VASP then calculated the cells in r²SCAN+rVV10 at one k-point, without spin. A learned potential proposes how the ions follow a strain or a field, and directions in which it slides are pinned. That can leave one cell's modulus a fifth too high. The moduli are Voigt's averages, an upper bound. Neighbours are counted within 1.32 times the cation's usual distance to its three nearest anions, and their means are over the cations. The mean bond length averages each kind of bond's median. The formation energy is from the elements' crystals and molecules, with no correction. The electrons' responses are plain r²SCAN's. The spectrum is of independent electrons on a finer mesh, with the empty bands raised by HSE06's shift. Tauc's line is fitted where α is 30,000 to 200,000 per cm, and no gap is given where it ends well below the cells' lowest transitions. The index is at 633 nm, from ε∞ in a finite field, with that spectrum's dispersion.", "check_against_measurements": {"summary": "Against measurements on dense films and bulk glasses of oxides and oxynitrides, this method's mean error, and its root-mean-square error in a change, were: density 1% low and 5% (45 cases); Young's modulus 18% low and 21% (29 cases); index 1% high and 3% (34 cases); dielectric constant κ 3% low and 37% (76 cases); Tauc gap 13% low and 23% (31 cases, and 1 with no value). Over amorphous materials of all sorts, they were 1% high and 2% for 50 bond lengths, and 1% high and 13% for 53 coordination numbers. No formation energy or thermal conductivity was compared.", "properties": {"density": {"bar": "met", "least_change_taken_as_resolved": "12%"}, "Young's modulus": {"bar": "missed, with an error in a change of 21% (23% among films), against a bar of 11% and 64% for predicting no change", "least_change_taken_as_resolved": "26%"}, "refractive index": {"bar": "missed, with an error in a change of 4.1% among films, against a bar of 3.5% and 19% for predicting no change", "least_change_taken_as_resolved": "7%"}, "dielectric constant κ": {"bar": "missed, with an error in a change of 37% (45% among films), against a bar of 15% and 90% for predicting no change", "least_change_taken_as_resolved": "57%"}, "mean bond length": {"bar": "missed, with an error in a change of 2.7% among films, against a bar of 2% and 22% for predicting no change", "least_change_taken_as_resolved": "4%"}, "mean coordination number": {"bar": "missed, with an error in a change of 13% (15% among films), against a bar of 10% and 69% for predicting no change", "least_change_taken_as_resolved": "17%"}}}, "atoms_in_the_cell": {"Al": 10, "Mg": 2, "O": 56, "W": 4, "Zn": 27}, "density_g_per_cm3": 5.184, "youngs_modulus_gpa": 98.633, "mean_coordination": 4.465, "mean_bond_length_angstrom": 1.938, "formation_energy_ev_per_atom": -2.145, "static_dielectric_constant": 11.35, "refractive_index": 1.922, "bulk_modulus_gpa": 94.939, "shear_modulus_gpa": 37.168, "electronic_dielectric_constant": 3.556, "hse06_gap_between_levels_at_gamma_ev": 3.736, "failures": [], "structure_from_the_learned_potential": {"cubic_cell_side_angstrom": 10.635, "positions_angstrom": {"Al": [[7.071, 9.643, 7.039], [7.494, 3.08, 3.25], [9.163, 9.316, 2.381], [5.322, 4.674, 6.289], [6.412, 5.985, 0.747], [0.825, 10.51, 2.759], [1.335, 7.441, 2.022], [4.659, 7.374, 6.792], [4.64, 3.375, 3.627], [1.621, 3.806, 10.227]], "Mg": [[4.429, 4.943, 8.981], [3.018, 9.517, 0.512]], "O": [[1.055, 8.065, 8.146], [1.092, 3.256, 1.293], [5.624, 4.623, 10.548], [5.599, 9.873, 3.427], [0.037, 4.949, 10.097], [8.791, 7.395, 3.178], [7.053, 1.456, 2.664], [7.102, 4.203, 6.486], [8.598, 9.607, 4.089], [2.625, 5.158, 9.681], [0.009, 7.494, 5.368], [0.526, 5.93, 2.317], [5.112, 3.068, 5.29], [2.648, 7.449, 3.212], [3.123, 2.669, 10.434], [3.979, 4.002, 7.303], [8.695, 9.035, 6.582], [3.539, 0.591, 5.169], [8.831, 2.156, 0.039], [4.937, 9.633, 0.555], [9.034, 3.719, 2.781], [6.063, 1.624, 0.13], [3.288, 8.461, 6.068], [6.546, 2.229, 8.131], [4.199, 2.192, 2.4], [7.796, 9.47, 1.272], [6.101, 4.097, 2.986], [7.978, 2.432, 4.847], [9.665, 7.598, 10.54], [5.607, 6.001, 7.619], [0.957, 4.989, 6.556], [8.042, 4.664, 9.113], [1.144, 1.599, 3.716], [8.17, 5.545, 0.908], [7.027, 0.588, 6.211], [0.903, 2.559, 9.054], [6.772, 9.747, 8.764], [1.882, 2.551, 6.108], [1.168, 9.902, 4.417], [1.062, 0.127, 6.822], [3.17, 4.42, 3.784], [6.822, 7.256, 10.183], [2.262, 0.03, 1.808], [9.279, 2.39, 7.344], [2.082, 10.153, 9.553], [9.702, 10.11, 9.277], [4.51, 6.063, 5.419], [0.228, 8.807, 2.265], [9.209, 6.618, 8.186], [9.876, 0.435, 2.135], [5.543, 6.776, 2.061], [1.963, 7.855, 0.43], [7.904, 6.646, 5.61], [5.851, 8.641, 6.312], [3.962, 7.834, 8.497], [4.017, 0.668, 8.001]], "W": [[8.934, 7.899, 4.968], [7.64, 2.433, 6.636], [1.786, 0.896, 5.292], [9.191, 5.889, 9.964]], "Zn": [[2.655, 4.534, 5.807], [0.495, 3.341, 7.331], [8.158, 8.901, 10.014], [0.303, 6.565, 7.24], [6.024, 8.626, 1.926], [10.361, 9.525, 7.519], [2.54, 1.325, 9.144], [2.33, 6.973, 9.358], [9.295, 5.582, 2.535], [7.234, 3.119, 9.926], [1.613, 4.473, 2.719], [7.16, 0.287, 4.21], [9.959, 2.415, 1.715], [4.827, 3.081, 0.706], [5.581, 0.681, 9.159], [2.447, 1.868, 1.571], [5.41, 8.441, 9.625], [7.801, 0.8, 0.97], [4.579, 9.493, 4.968], [4.255, 2.089, 6.767], [5.245, 0.576, 1.94], [2.771, 9.426, 7.825], [4.26, 6.363, 3.471], [10.007, 1.364, 9.385], [0.533, 8.946, 10.027], [1.87, 8.132, 4.817], [7.523, 5.911, 7.541]]}}, "structure_relaxed_by_dft": {"cubic_cell_side_angstrom": 10.597, "positions_angstrom": {"Al": [[7.031, 9.621, 7.007], [7.495, 3.079, 3.256], [9.126, 9.239, 2.364], [5.319, 4.653, 6.268], [6.397, 5.938, 0.744], [0.813, 10.472, 2.749], [1.348, 7.407, 2.022], [4.637, 7.349, 6.757], [4.645, 3.359, 3.621], [1.613, 3.798, 10.188]], "Mg": [[4.412, 4.902, 8.941], [3.016, 9.468, 0.511]], "O": [[1.051, 8.064, 8.117], [1.095, 3.242, 1.28], [5.628, 4.58, 10.489], [5.563, 9.828, 3.402], [0.052, 4.948, 10.081], [8.732, 7.399, 3.137], [7.035, 1.465, 2.672], [7.089, 4.195, 6.488], [8.576, 9.584, 4.071], [2.629, 5.14, 9.654], [10.585, 7.433, 5.328], [0.541, 5.904, 2.347], [5.153, 3.038, 5.271], [2.664, 7.456, 3.201], [3.116, 2.657, 10.385], [3.97, 3.959, 7.264], [8.654, 9.005, 6.556], [3.535, 0.628, 5.145], [8.795, 2.172, 0.046], [4.927, 9.6, 0.514], [9.038, 3.711, 2.787], [6.043, 1.6, 0.151], [3.264, 8.423, 6.04], [6.494, 2.209, 8.102], [4.187, 2.187, 2.396], [7.757, 9.428, 1.261], [6.101, 4.097, 2.979], [8.017, 2.457, 4.849], [9.648, 7.585, 10.522], [5.573, 5.972, 7.601], [0.94, 4.994, 6.517], [8.046, 4.645, 9.068], [1.129, 1.593, 3.669], [8.143, 5.509, 0.922], [6.979, 0.599, 6.173], [0.898, 2.57, 9.011], [6.747, 9.701, 8.731], [1.82, 2.566, 6.057], [1.123, 9.878, 4.422], [1.087, 0.128, 6.818], [3.173, 4.392, 3.78], [6.826, 7.194, 10.13], [2.277, 0.003, 1.826], [9.25, 2.324, 7.369], [2.066, 10.128, 9.544], [9.651, 10.098, 9.248], [4.508, 6.037, 5.396], [0.236, 8.765, 2.267], [9.166, 6.638, 8.173], [9.833, 0.413, 2.089], [5.507, 6.747, 2.026], [1.964, 7.815, 0.429], [7.828, 6.62, 5.572], [5.831, 8.61, 6.271], [3.949, 7.804, 8.454], [3.998, 0.628, 7.967]], "W": [[8.877, 7.876, 4.95], [7.615, 2.424, 6.624], [1.766, 0.904, 5.268], [9.155, 5.879, 9.947]], "Zn": [[2.64, 4.509, 5.784], [0.452, 3.353, 7.297], [8.136, 8.876, 9.964], [0.297, 6.566, 7.217], [6.006, 8.59, 1.906], [10.317, 9.513, 7.496], [2.506, 1.327, 9.084], [2.317, 6.951, 9.316], [9.268, 5.58, 2.556], [7.201, 3.109, 9.886], [1.593, 4.417, 2.745], [7.125, 0.273, 4.188], [9.938, 2.401, 1.71], [4.802, 3.065, 0.704], [5.526, 0.638, 9.176], [2.435, 1.844, 1.568], [5.405, 8.374, 9.578], [7.802, 0.796, 0.98], [4.529, 9.468, 4.94], [4.301, 2.042, 6.739], [5.23, 0.575, 1.928], [2.759, 9.41, 7.795], [4.252, 6.34, 3.457], [9.927, 1.406, 9.305], [0.522, 8.945, 10.019], [1.832, 8.096, 4.807], [7.49, 5.928, 7.525]]}}, "run_times": ["melt and quench on the learned potential PET-MAD-S 1.6, 6 runs (98 to 101 atoms): 1,616 to 3,474 s each on 16 vCPUs (AMD EPYC, Intel Xeon).", "r²SCAN+rVV10 relaxation in VASP, 6 runs (98 to 101 atoms): 653 to 10,644 s each on 16 vCPUs (AMD EPYC, Intel Xeon).", "r²SCAN response to a field in VASP, 4 runs (98 to 99 atoms): 1,248 to 2,710 s each on 16 vCPUs (AMD EPYC, Intel Xeon).", "r²SCAN+rVV10 force constants in VASP, 4 runs (98 to 99 atoms): 648 to 1,074 s each on 16 vCPUs (AMD EPYC, Intel Xeon).", "r²SCAN+rVV10 elastic constants in VASP, 6 runs (98 to 101 atoms): 1,417 to 3,220 s each on 16 vCPUs (AMD EPYC, Intel Xeon).", "HSE06 levels in VASP, 4 runs (98 to 99 atoms): 215 to 316 s each on 16 vCPUs (AMD EPYC).", "r²SCAN optical spectrum in VASP, 4 runs (98 to 99 atoms): 983 to 1,528 s each on 16 vCPUs (AMD EPYC, Intel Xeon)."]}